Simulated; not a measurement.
{"formula": "Zr12InSn3", "space_group": "P4/mmm", "property": "electric field gradients and quadrupole couplings", "method": {"name": "r²SCAN", "program": "dft", "known_error": "In our tests on 74 crystals, 83 quadrupole couplings of various elements lay typically 10% from the measured ones, and within 25% four times in five, though small ones can be far off."}, "notes": ["The gradients are for atoms at rest. Vzz is the tensor's principal value of largest size. A coupling is the size of eQVzz/h, for the isotope's tabulated quadrupole moment Q (Stone, IAEA, INDC(NDS)-0833, 2021). A site's number counts its element's sites in the structure's order.", "Spin–orbit coupling is left out, which can move the gradients at and beside In and Sn. In our tests it moved some heavy elements' by next to nothing, and Bi's in Bi₂Se₃ by over half."], "caution": "Some of these results are doubtful; see the notes after them.", "structure": {"cell": {"a": 4.468, "c": 17.853}, "sites": [["Zr", "1a", 0, 0, 0], ["Zr", "1b", 0, 0, 0.5], ["Zr", "2g", 0, 0, 0.2489], ["Zr", "4i", 0, 0.5, 0.1251], ["Zr", "4i", 0, 0.5, 0.3743], ["In", "1c", 0.5, 0.5, 0], ["Sn", "1d", 0.5, 0.5, 0.5], ["Sn", "2h", 0.5, 0.5, 0.2505]], "relaxed_in": "r²SCAN", "starting_structure": "a guess, made by putting other elements into another crystal's structure, and relaxing or resizing it with learned potentials"}, "values": {"sites": {"Zr1": {"Vzz_1e21_V_per_m2": -3.08, "asymmetry": 0.0, "isotope": "91Zr", "quadrupole_coupling_size_MHz": 13.1, "highest_NQR_line_MHz": 3.93}, "Zr2": {"Vzz_1e21_V_per_m2": -7.25, "asymmetry": 0.0, "isotope": "91Zr", "quadrupole_coupling_size_MHz": 30.9, "highest_NQR_line_MHz": 9.26}, "Zr3": {"Vzz_1e21_V_per_m2": -6.46, "asymmetry": 0.0, "isotope": "91Zr", "quadrupole_coupling_size_MHz": 27.5, "highest_NQR_line_MHz": 8.25}, "Zr4": {"Vzz_1e21_V_per_m2": -4.66, "asymmetry": 0.05, "isotope": "91Zr", "quadrupole_coupling_size_MHz": 19.8, "highest_NQR_line_MHz": 5.94}, "Zr5": {"Vzz_1e21_V_per_m2": -6.66, "asymmetry": 0.01, "isotope": "91Zr", "quadrupole_coupling_size_MHz": 28.4, "highest_NQR_line_MHz": 8.51}, "In": {"Vzz_1e21_V_per_m2": -0.28, "asymmetry": 0.0, "Vzz_axis": "along c", "isotope": "115In", "quadrupole_coupling_size_MHz": 5.19, "highest_NQR_line_MHz": 0.865}, "Sn1": {"Vzz_1e21_V_per_m2": -0.54, "asymmetry": 0.0}, "Sn2": {"Vzz_1e21_V_per_m2": -0.01}}}, "ground_state": {"method": "r²SCAN", "program": "dft", "energy_above_hull_meV_per_atom": 22, "magnetic_order": "none"}, "notes_on_the_results": {"notes": ["At In, a coarser mesh of k-points changes the gradient by 10%.", "By Löwdin's projections, In's p orbital along the axis of Vzz holds 0.91 electrons, and the two across it 0.90 each on average. These counts move charge from anions to cations, so they compare only between sites with like neighbours, and to about 0.03 electron. In our tests an imbalance of under 0.2 electron followed the gradient poorly.", "At Zr1, Zr2, Zr3, Zr4, Zr5, Sn1 and Sn2, a coarser mesh of k-points may change the gradient by up to a quarter, or by 0.04 × 10²¹ V/m² where it is small.", "At Sn2 the asymmetry comes out as 0.00. Only Vzz is given as a value, and it shows only that the gradient is near zero, since in a metal so small a one may be mostly the k-mesh's noise."]}, "run_times": {"this_property": ["r²SCAN single point with electric field gradients (16 atoms, 588 k-points): 16 s on 16 vCPUs (AMD EPYC).", "r²SCAN single point with electric field gradients (16 atoms, 256 k-points): 34 s on 4 vCPUs (AMD EPYC).", "r²SCAN single point (16 atoms, 676 k-points): 28 s on 16 vCPUs (AMD EPYC).", "Together these used 14 vCPU-minutes."]}}